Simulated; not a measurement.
{"formula": "Sr4Au2In5", "space_group": "P2/m", "property": "Bader charges", "method": {"name": "r²SCAN, with Bader's analysis of the density", "program": "our DFT code", "known_error": "In our tests on over 100 crystals, our DFT code's and VASP's mean charges of an element differed by 0.01 e in the median, and by about 0.3 e at most, in perchlorates, where our DFT code's match a calculation with all the electrons."}, "notes": ["Sites are numbered by element in the order of the structure's list, and are given only where an element's atoms differ by 0.05 e or more.", "A Bader charge is not an oxidation state: in a salt it's usually smaller, and in an alloy it also counts how the atoms share the space.", "Our own script averages the atoms' charges, and gives any maximum of the density on a bond between two like atoms of a non-metal or metalloid to those atoms.", "Electrons between the atoms, as in an electride, count as an atom's unless the density has a maximum there.", "The values leave out spin–orbit coupling."], "structure": {"cell": {"a": 8, "b": 3.963, "c": 10.308, "beta": 94.13}, "sites": [["Sr", "2m", 0.2495, 0, 0.552], ["Sr", "2m", 0.3336, 0, 0.1294], ["Au", "2n", 0.438, 0.5, 0.3634], ["In", "1b", 0, 0.5, 0], ["In", "2n", 0.0557, 0.5, 0.2941], ["In", "2n", 0.3013, 0.5, 0.8361]], "relaxed_in": "r²SCAN", "starting_structure": "a calculated one from the Alexandria database"}, "values": {"mean_charges_e": {"Sr": 1.34, "Au": -1.14, "In": -0.61}, "charges_of_unlike_sites_e": {"In1": -0.55, "In2": -0.64, "In3": -0.62}, "mean_basin_volumes_Å3": {"Sr": 20.4, "Au": 31.5, "In": 36.3}}, "ground_state": {"method": "r²SCAN", "program": "our DFT code", "energy_above_hull_meV_per_atom": 115, "magnetic_order": "none"}, "run_times": {"this_property": ["Our DFT code, r²SCAN single point with Bader charges (11 atoms, 280 k-points): 23 s on 16 vCPUs (Intel Xeon)."]}}